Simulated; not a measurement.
{"formula": "LiH", "space_group": "Fm-3m", "property": "the elastic constants, and the bulk, shear and Young's moduli", "method": {"name": "small strains, starting from the crystal as relaxed in LAK", "program": "VASP 6.6.1", "run_in": "LAK", "as_run": ["VASP left the PAW compensation charge out of the functional (LNOAUGXC), except in each run's rough start in PBEsol.", "VASP strained the relaxed crystal, in LAK."], "in_general": "The cell is strained slightly along each independent direction, its atoms are relaxed, and the elastic constants are read from the stresses, in the ground state's own method and magnetic order. The moduli are Hill's means for a dense polycrystal at 0 K. They say how a perfect crystal gives at first, and nothing of when it yields or breaks. Our DFT code, VASP or ABINIT gives the forces and stresses, and our own scripts fit the constants to them. Outside our DFT code they also relax the atoms, and they correct VASP's stress for its cutoff."}, "notes": ["VASP strained the relaxed crystal, in LAK."], "structure": {"cell": {"a": 4.02}, "sites": [["Li", "4a", 0, 0, 0], ["H", "4b", 0.5, 0.5, 0.5]], "relaxed_in": "LAK", "starting_structure": "a measured one, of the deuterated compound, from the Crystallography Open Database"}, "values": {"bulk_modulus_in_GPa": 35, "shear_modulus_in_GPa": 43, "Young's_modulus_in_GPa": 91}, "notes_on_the_results": {"notes": ["Elastic constants in GPa (atoms relaxed under strains of about 1%): C₁₁ = 77.0, C₁₂ = 13.5, C₄₄ = 52.8.", "A polycrystal, by Hill's mean: bulk modulus 34.6 GPa, shear modulus 43.0 GPa, Young's modulus 91.3 GPa, Poisson's ratio 0.06.", "VASP left the PAW compensation charge out of the functional (LNOAUGXC), except in each run's rough start in PBEsol. The crystal was first relaxed again with that setting, which made its volume 0.2% larger. This calculation doesn't test the error that LNOAUGXC itself brings.", "Each strained cell's stress is from a further run on its relaxed atoms, which was restarted until that stress changed by under 0.004 GPa."]}, "run_times": {"this_calculation": ["VASP, LAK single point for the elastic constants, 4 runs (2 atoms): from 40 s (7×7×7 k-mesh, light settings) to 2.9 min (10×10×10 k-mesh, restarted until its stress was steady) on 4 vCPUs, summing to 6.4 min.", "The learned potential PET-OMat, finite-difference Hessian to precondition DFT's relaxation for the elastic constants, 3 runs (2 atoms): 2 to 13 s each on 4 vCPUs, summing to 18 s.", "VASP, LAK relaxation for the elastic constants (2 atoms, 7×7×7 k-mesh, 3 steps): 1.7 min on 4 vCPUs (AMD EPYC).", "VASP, LAK relaxation in a fixed cell for the elastic constants, 2 runs (2 atoms, 10×10×10 k-mesh, 1 step): 84 s to 1.7 min each on 4 vCPUs (AMD EPYC).", "Together these used 46 vCPU-minutes."]}}